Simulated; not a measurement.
{"formula": "MgRu2Sn2", "space_group": "P4/mbm", "property": "orbital make-up of the electronic states", "method": {"name": "r²SCAN, with Löwdin's projections of the states", "program": "our DFT code", "known_error": "In our tests on 61 crystals, our DFT code and VASP agreed within 0.05 eV on a centre and 1 point on a share nine times in ten, but another choice of orbitals often changes a share by 10 to 60% of itself, and typically moves a centre by 0.1 eV, or by 0.3 for an early metal's d and 0.7 for a metal's p."}, "notes": ["Our DFT code projects the states on free atoms' orbitals, made orthogonal by Löwdin's method, and our own script averages over energy, so counts and shares are approximate.", "A shell's centre is the mean energy of the middle 80% of its filled states, over all its element's atoms, and its marks are the means around their 10% and 90% points. Its count includes its share of the bonds, so a formally empty shell has one too.", "Energies are from the Fermi level, and states are counted down to −12 eV, or −17 for Sn 5s and Sn 5p. A shell may have gaps between its marks, so its centre is a mean and needn't be a level. Weight in a distant band can pull a mark far out, and the centre too.", "Densities of states are of both spins, and are converged to about 5%, except beside narrow peaks and in dips. Those at the Fermi level are averaged over about 0.1 eV, so beside a steep edge they take in its tail.", "The rest of the states lies in shells that aren't named, such as most elements' outer s, or in no orbital, as between the atoms. Most metals' empty p shells aren't projected on, so their neighbours' counts and shares take in part of that weight.", "These states are calculated without spin–orbit coupling, which would split Sn 5p."], "values": {"filled_shells": {"Ru 4d": {"electrons_per_atom": 7.8, "centre_eV": -2.21, "lower_mark_eV": -4.6, "upper_mark_eV": -0.8}, "Sn 5s": {"electrons_per_atom": 1.3, "centre_eV": -8.42, "lower_mark_eV": -10.2, "upper_mark_eV": -5.1}, "Sn 5p": {"electrons_per_atom": 2.8, "centre_eV": -3.86, "lower_mark_eV": -7.0, "upper_mark_eV": -1.4}}, "states_at_the_fermi_level_per_eV_per_atom": 0.36, "mean_states_per_eV_per_atom_in_ranges_from_the_fermi_level": {"−1.5 to 0 eV": 0.81, "−0.3 to 0 eV": 0.44, "0 to 0.3 eV": 0.34, "0 to 1.5 eV": 0.4}, "shares_at_the_fermi_level_percent": {"Ru 4d": 68, "Sn 5p": 20, "Sn 5s": 1, "the rest": 11}, "states_at_the_fermi_level_per_eV_per_atom_of_its_element": {"Ru 4d": 0.62, "Sn 5s": 0.012, "Sn 5p": 0.18}}, "structure": {"cell": {"a": 7.453, "c": 3.208}, "sites": [["Mg", "2a", 0, 0, 0], ["Ru", "4g", 0.1437, 0.6437, 0], ["Sn", "4h", 0.3463, 0.8463, 0.5]], "relaxed_in": "r²SCAN", "starting_structure": "a calculated one from the Alexandria database"}, "ground_state": {"method": "r²SCAN", "program": "our DFT code", "energy_above_hull_meV_per_atom": 52, "magnetic_order": "none"}, "notes_on_the_results": {"notes": ["Within 1.5 eV of the Fermi level the density of states, per eV and atom and averaged over about 0.1 eV, is highest (1.59) at the lower end of that range. Within 1.5 eV of the Fermi level it is lowest (0.33) at +0.20 eV."]}, "run_times": {"this_property": ["Our DFT code, r²SCAN single point with density of states (10 atoms, 275 k-points, 1,620-point k-mesh for the density of states): 18 s on 16 vCPUs (AMD EPYC)."]}}